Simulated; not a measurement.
{"formula": "TlPrTe2", "space_group": "R-3m", "property": "electronic permittivity and Born charges", "method": {"name": "HSE06 perturbation theory, with the ions held, on the structure from r²SCAN+rVV10", "program": "our DFT code", "known_error": "In our tests of HSE06 on 19 crystals without moments, the electronic permittivity was typically 2% from the measured one, and at worst 35% too low, but no tested crystal had 4f in the core."}, "notes": ["The indices and the reflectance, at normal incidence, hold well below the gap and above the vibrations, and the polarisability is by Clausius and Mossotti's relation. A single permittivity is a mean over directions, and the single index and the reflectance follow from the mean electronic permittivity. The principal indices are listed lowest first, and the birefringence is their spread.", "Tensors have x along a and y in the plane of a and b, and a Born tensor is that of the atom at its site's listed position, with a row for each direction of the field.", "The structure's stability wasn't tested in HSE06.", "The values leave out spin–orbit coupling.", "The remaining notes are on the crystal's structure and ground state.", "Pr is calculated as trivalent, with its 4f electrons held in the core, so their moment and levels are left out. Its PAW file is pslibrary's, regenerated with an added f projector that was set by agreement with VASP.", "Without spin–orbit coupling, a narrow gap in r²SCAN+rVV10 of a compound of Sb, Te, Hg or Tl can be too wide as well as too narrow.", "With spin–orbit coupling a gap in r²SCAN+rVV10 is usually too narrow, so it needn't be nearer the real one than the gap without.", "The ground state's values with spin–orbit coupling are our DFT code's without it, plus the changes that VASP finds in r²SCAN, since our DFT code can't add it with our PAW files that hold 4f electrons in the core."], "caution": "Some of these results are doubtful; see the notes after them.", "structure": {"cell": {"a": 4.561, "c": 24.214}, "sites": [["Tl", "3a", 0, 0, 0], ["Pr", "3b", 0, 0, 0.5], ["Te", "6c", 0, 0, 0.2418]], "relaxed_in": "r²SCAN+rVV10", "starting_structure": "a calculated one from the Materials Project"}, "values": {"electronic_permittivity": 8.73, "refractive_index": 2.96, "principal_refractive_indices": [2.949, 2.949, 2.967], "birefringence": 0.018, "reflectance_below_the_gap": 0.244, "electronic_polarisability_Å3_per_formula_unit": 25.0, "electronic_permittivity_tensor": [[8.7, 0, 0], [0, 8.7, 0], [0, 0, 8.81]], "born_charges_e": [{"site": "Tl", "mean": 2.21, "tensor": [[1.8, 0, 0], [0, 1.8, 0], [0, 0, 3.04]]}, {"site": "Pr", "mean": 3.83, "tensor": [[4.39, 0, 0], [0, 4.39, 0], [0, 0, 2.73]]}, {"site": "Te", "mean": -3.02, "tensor": [[-3.09, 0, 0], [0, -3.09, 0], [0, 0, -2.89]]}]}, "ground_state": {"method": "r²SCAN+rVV10", "program": "our DFT code", "energy_above_hull_meV_per_atom": 0, "magnetic_order_without_4f_moments": "none"}, "notes_on_the_results": {"notes": ["The field's first k-mesh was too coarse, so HSE06's response is from a finer one.", "Where the gap without exact exchange is narrow or closed, as it is here, HSE06's electronic permittivity can be far off.", "The remaining notes are on the crystal's structure and ground state.", "The ground state's band edges weren't searched for again with spin–orbit coupling, so its gap with that may be too wide."]}, "run_times": {"this_property": ["Our DFT code, HSE06 single point (4 atoms, 32 k-points): 21 s on 16 vCPUs (AMD EPYC).", "Our DFT code, HSE06 DFPT permittivity and Born charges with their ground state (4 atoms, 32 k-points): 2.4 min on 16 vCPUs (AMD EPYC).", "Our DFT code, HSE06 DFPT permittivity and Born charges with their ground state (4 atoms, 108 k-points, 864-point k-mesh for the field's response in a reduced basis, 1,176-point k-mesh for the sum of the electric susceptibility, 3×3×3 k-mesh for the exact exchange in that response): 6.3 min on 32 vCPUs (AMD EPYC).", "Our DFT code, r²SCAN DFPT permittivity and Born charges with their ground state, 2 runs (4 atoms): 33 s (32 k-points) and 2.7 min (108 k-points, 864-point k-mesh for the field's response in a reduced basis, 1,176-point k-mesh for the sum of the electric susceptibility) on 4 vCPUs (AMD EPYC).", "Together these used 4.3 vCPU-hours."]}}